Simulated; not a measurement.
{"formula": "ScMn3C2", "space_group": "Amm2", "property": "Bader charges", "method": {"name": "r²SCAN, with Bader's analysis of the density", "program": "our DFT code", "known_error": "In our tests on over 100 crystals, our DFT code's and VASP's mean charges of an element differed by 0.01 e in the median, and by about 0.3 e at most, in perchlorates, where our DFT code's match a calculation with all the electrons."}, "notes": ["Sites are numbered by element in the order of the structure's list, and are given only where an element's atoms differ by 0.05 e or more.", "A Bader charge is not an oxidation state: in a salt it's usually smaller, and in an alloy it also counts how the atoms share the space.", "Our own script averages the atoms' charges, and gives any maximum of the density on a bond between two like atoms of a non-metal or metalloid to those atoms.", "Electrons between the atoms, as in an electride, count as an atom's unless the density has a maximum there.", "The remaining notes are on the crystal's structure and ground state.", "r²SCAN can give a metal moments that are too large, or that the real one lacks, and can choose the wrong order."], "values": {"mean_charges_e": {"Sc": 1.53, "Mn": 0.59, "C": -1.65}, "charges_of_unlike_sites_e": {"Mn1": 0.74, "Mn2": 0.52, "C1": -1.61, "C2": -1.7}, "mean_basin_volumes_Å3": {"Sc": 10.3, "Mn": 12.4, "C": 11.4}}, "structure": {"cell": {"a": 2.992, "b": 6.404, "c": 7.335}, "sites": [["Sc", "2a", 0, 0, 0], ["Mn", "2a", 0, 0, 0.4066], ["Mn", "4e", 0.5, 0.1964, 0.7127], ["C", "2a", 0, 0, 0.6821], ["C", "2b", 0.5, 0, 0.2337]], "relaxed_in": "r²SCAN", "starting_structure": "a calculated one from the Alexandria database"}, "ground_state": {"method": "r²SCAN", "program": "our DFT code", "energy_above_hull_meV_per_atom": 92, "magnetic_order": "ferromagnetic"}, "run_times": {"this_property": ["Our DFT code, r²SCAN single point with Bader charges (6 atoms, 1,440 k-points, spin-polarised): 34 s on 16 vCPUs (Intel Xeon)."]}}